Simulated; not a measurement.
{"formula": "TeO2", "space_group": "C2/c", "property": "spin–orbit splittings at the band edges", "method": {"name": "r²SCAN with spin–orbit coupling", "program": "dft", "known_error": "In our tests on 11 semiconductors with no atom heavier than tellurium, r²SCAN's split-off energies were typically 5% under the measured ones (in Carrier and Wei, arXiv:cond-mat/0403409), while its gaps are usually too narrow, and its spin splittings have had only one test against measurement (Sakano et al., arXiv:1205.3005)."}, "notes": ["The bands, and so the gap, were made self-consistent with spin–orbit coupling, with no atom moved.", "The crystal has an inversion, which with time reversal keeps every level twofold, so no band's spins are split.", "Coordinates of k are in the reciprocal axes of the conventional cell.", "The remaining notes are on the crystal's structure and ground state.", "The gap in r²SCAN+rVV10 is typically 20 to 30% too narrow, by our tests."], "structure": {"cell": {"a": 7.236, "b": 4.925, "c": 5.256, "beta": 101}, "sites": [["Te", "4e", 0, 0.1785, 0.25], ["O", "8f", 0.1559, 0.0791, 0.6155]], "relaxed_in": "r²SCAN+rVV10", "starting_structure": "a calculated one from the Alexandria database"}, "values": {"r²SCAN_gap_without_the_coupling_eV": 3.05, "r²SCAN_gap_with_the_coupling_eV": 2.99, "valence_top_at": "Γ", "conduction_bottom_at": "near k = (0.61, 0, 0.1)", "valence_spin_splitting_meV": 0, "valence_spin_splitting_coefficient_α_eV_Å": 0, "conduction_spin_splitting_meV": 0, "conduction_spin_splitting_coefficient_α_eV_Å": 0}, "measured": ["Measured on TeO2 (P41212): band gap 3.58 eV (powder, 295 K, diffuse reflectance).", "Measured on TeO2 (α, P41212): optical gap 3.75 eV.", "Measured on TeO2 (P41212): optical gap 3.5 eV."], "ground_state": {"method": "r²SCAN+rVV10", "program": "dft", "energy_above_hull_meV_per_atom": 11, "magnetic_order": "none"}, "notes_on_the_results": {"notes": ["Without the coupling, neither edge is a threefold level that lies clear of the other bands, so no split-off energy is given.", "The remaining notes are on the crystal's structure and ground state.", "The crystal lies 11 meV per atom above another structure of this formula, a measured one (COD 1530871) in space group P4_32_12, whose strongest bonds, judged by their lengths, form a three-dimensional network."]}, "run_times": {"this_property": ["r²SCAN single point, 2 runs (6 atoms): 4 s (128 k-points) and 5 s (400 k-points) on 4 vCPUs (AMD EPYC).", "r²SCAN single point with band energies, 3 runs (6 atoms, 128 k-points): from 5 s (bands at 58 k-points) to 10 s (bands at 180 k-points) on 4 vCPUs (AMD EPYC), summing to 20 s.", "r²SCAN+SOC single point with band energies (6 atoms, 128 k-points, with a search for the band edges over many further k-points): 6 s on 16 vCPUs (AMD EPYC).", "Together these used 3.5 vCPU-minutes."]}}